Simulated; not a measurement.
{"formula": "MgTa2O6", "space_group": "P4_2/mnm", "property": "orbital make-up of the electronic states", "method": {"name": "r²SCAN, with Löwdin's projections of the states", "program": "our DFT code", "known_error": "In our tests on 61 crystals, our DFT code and VASP agreed within 0.05 eV on a centre and 1 point on a share nine times in ten, but another choice of orbitals often changes a share by 10 to 60% of itself, and typically moves a centre by 0.1 eV, or by 0.3 for an early metal's d and 0.7 for a metal's p."}, "notes": ["Our DFT code projects the states on free atoms' orbitals, made orthogonal by Löwdin's method, and our own script averages over energy, so counts and shares are approximate.", "A shell's centre is the mean energy of the middle 80% of its filled states, over all its element's atoms, and its marks are the means around their 10% and 90% points. Its count includes its share of the bonds, so a formally empty shell has one too.", "What a shell has below the lowest energy that is counted, as in the 2s bands of N, O and F, is left out, so its count can be short.", "Energies are from the valence-band top, and states are counted down to −12 eV. A shell may have gaps between its marks, so its centre is a mean and needn't be a level. Weight in a distant band can pull a mark far out, and the centre too.", "The shares of the highest filled and the lowest empty state are means over any states that are degenerate with them. Those within 0.3 eV can differ, since a flatter band nearby can outweigh that state.", "The rest of the states lies in shells that aren't named, such as most elements' outer s, or in no orbital, as between the atoms. Most metals' empty p shells aren't projected on, so their neighbours' counts and shares take in part of that weight.", "These states are calculated without spin–orbit coupling, which would split Ta 5d.", "The remaining notes are on the crystal's structure and ground state.", "A real form can lie above another if it is made at high pressure or temperature. DFT can also misrank two forms, as r²SCAN puts rutile above anatase, and hcp Co above bcc.", "In a wide-gap oxide of Ti, V, Nb, Ta, Mo or W, the gap in r²SCAN is typically 0 to 15% below the measured edge of absorption, by our tests."], "values": {"filled_shells": {"Ta 5d": {"electrons_per_atom": 2.3, "centre_eV": -4.12, "lower_mark_eV": -5.5, "upper_mark_eV": -2.1}, "O 2p": {"electrons_per_atom": 5.0, "centre_eV": -2.68, "lower_mark_eV": -5.1, "upper_mark_eV": -0.9}}, "shares_within_0.3_eV_of_the_valence_band_top_percent": {"O 2p": 99, "the rest": 1}, "shares_within_0.3_eV_of_the_conduction_band_bottom_percent": {"Ta 5d": 90, "O 2p": 9, "the rest": 1}, "shares_of_the_highest_filled_state_percent": {"O 2p": 99}, "shares_of_the_lowest_empty_state_percent": {"Ta 5d": 93, "O 2p": 7, "the rest": 1}}, "structure": {"cell": {"a": 4.724, "c": 9.191}, "sites": [["Mg", "2a", 0, 0, 0], ["Ta", "4e", 0, 0, 0.3322], ["O", "4f", 0.3106, 0.3106, 0], ["O", "8j", 0.2977, 0.2977, 0.3244]], "relaxed_in": "r²SCAN", "starting_structure": "a measured one from the Crystallography Open Database"}, "ground_state": {"method": "r²SCAN", "program": "our DFT code", "energy_above_hull_meV_per_atom": 6, "magnetic_order": "none"}, "notes_on_the_results": {"notes": ["The remaining notes are on the crystal's structure and ground state.", "The crystal lies 6 meV per atom above another structure of this formula, one built by analogy with a form of CdTa₂O₆, in space group Pbcn."]}, "run_times": {"this_property": ["Our DFT code, r²SCAN single point with density of states (18 atoms, 108 k-points, 864-point k-mesh for the density of states): 23 s on 16 vCPUs (AMD EPYC)."]}}